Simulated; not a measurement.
{"formula": "Ba2Sr2P2O", "space_group": "I4/mmm", "property": "lattice thermal conductivity", "of": {"temperature_K": 300}, "method": {"name": "the phonons' Boltzmann equation with three-phonon, four-phonon and isotope scattering, and wave-like tunnelling between branches, on forces from r²SCAN+rVV10", "program": "The DFT code, phono3py 4.13 and FourPhonon 1.3, with our own scripts for the force constants", "known_error": "In our test of r²SCAN near 300 K on 7 crystals with such strongly damped phonons, it was typically a factor of 1.4 from the measured value, and mostly too low."}, "notes": ["The crystal is taken as perfectly ordered, and any mixing of its elements on one kind of site, as in a solid solution, would usually lower the conductivity, and greatly if their masses differ widely.", "The conductivity is a mean over directions, for the perfect lattice as it is at 0 K, whether or not that survives to this temperature.", "The force constants were fitted to the forces in 98 randomly displaced supercells, with Born charges found by perturbation theory with r²SCAN.", "The strongest bonds set the cubic forces' share, which says little of a loosely held atom.", "The carriers' medians are weighted by the heat that each mode carries, and that of the free path needn't be the product of the other two. These medians follow whichever modes still carry the heat, so more scattering can raise them.", "Branches are counted from the lowest at each wavevector.", "The phonons' mesh has 1,690 wavevectors, and a listed mode's share of the heat is that of all its equivalent wavevectors together. The modes nearest Γ also stand for the longer waves that the mesh misses, so their shares, and those of the lowest frequencies, depend on the mesh. The four-phonon rates are sampled at random, so the lifetime and share of a mode that is scattered mostly that way can be far off.", "Tunnelling between branches is in the conductivity, and is left out of the shares of the heat and of the medians.", "Wavevectors q are in the reciprocal axes of the conventional cell."], "caution": "Some of these results are doubtful; see the notes after them.", "structure": {"cell": {"a": 4.855, "c": 16.71}, "sites": [["Ba", "4e", 0, 0, 0.1734], ["Sr", "4c", 0, 0.5, 0], ["P", "4e", 0, 0, 0.3697], ["O", "2a", 0, 0, 0]], "relaxed_in": "r²SCAN+rVV10", "starting_structure": "a calculated one, made by putting other elements into a structure from the Materials Project or the Crystallography Open Database and relaxing it with the learned potential PET-OMat"}, "values": {"conductivity_W_per_m_K": 2.0, "conductivity_by_axis_W_per_m_K": {"a": 2.0, "b": 2.0, "c": 1.8}, "isotopically_pure_conductivity_W_per_m_K": 2.0, "conductivity_in_100_nm_grains_W_per_m_K": 1.4, "conductivity_by_axis_within_one_100_nm_grain_W_per_m_K": {"a": 1.5, "b": 1.5, "c": 1.2}, "frequency_below_which_heat_is_carried_in_100_nm_grains_cm-1": {"50%": 62, "90%": 270}, "percent_of_heat_by_the_lowest_three_branches_in_100_nm_grains": 47, "lattice_thermal_diffusivity_mm2_per_s": 1.4, "isochoric_heat_capacity_MJ_per_m3_K": 1.39, "heat_carriers": {"median_free_path_nm": 16, "median_speed_km_per_s": 2.3, "median_lifetime_ps": 7.0, "percent_of_heat_capacity_that_carries_half_the_heat": 0.85}, "frequency_below_which_heat_is_carried_cm-1": {"50%": 38, "90%": 204}, "percent_of_heat_by_frequency_cm-1": {"0 to 50": 60, "50 to 100": 18, "100 to 150": 6, "150 to 200": 5, "200 to 250": 3, "250 to 300": 0, "300 to 350": 0, "350 to 400": 4, "over 400": 3}, "percent_of_heat_by_branch": {"1": 26, "2": 18, "3": 18, "4": 4, "5": 5, "6": 4, "7 to 21": 25}, "modes_that_carry_the_most_heat": [{"branch": 1, "at": "q = (1/13, 0, 0)", "equivalent_wavevectors": 4, "frequency_cm-1": 12, "speed_km_per_s": 2.4, "lifetime_ps": 170, "percent_of_heat": 5.6}, {"branch": 3, "at": "q = (1/13, 0, 1/5)", "equivalent_wavevectors": 8, "frequency_cm-1": 29, "speed_km_per_s": 4.4, "lifetime_ps": 26, "percent_of_heat": 4.4}, {"branch": 3, "at": "q = (1/13, 0, 0)", "equivalent_wavevectors": 4, "frequency_cm-1": 26, "speed_km_per_s": 4.6, "lifetime_ps": 33, "percent_of_heat": 4.1}, {"branch": 1, "at": "q = (0, 0, 1/5)", "equivalent_wavevectors": 2, "frequency_cm-1": 9, "speed_km_per_s": 2.2, "lifetime_ps": 400, "percent_of_heat": 3.7}, {"branch": 2, "at": "q = (0, 0, 1/5)", "equivalent_wavevectors": 2, "frequency_cm-1": 9, "speed_km_per_s": 2.2, "lifetime_ps": 400, "percent_of_heat": 3.7}, {"branch": 1, "at": "q = (1/13, 0, 1/5)", "equivalent_wavevectors": 8, "frequency_cm-1": 17, "speed_km_per_s": 2.5, "lifetime_ps": 53, "percent_of_heat": 3.0}, {"branch": 2, "at": "q = (1/13, 0, 0)", "equivalent_wavevectors": 4, "frequency_cm-1": 15, "speed_km_per_s": 2.7, "lifetime_ps": 45, "percent_of_heat": 1.8}, {"branch": 1, "at": "q = (1/13, 1/13, 0)", "equivalent_wavevectors": 4, "frequency_cm-1": 17, "speed_km_per_s": 2.4, "lifetime_ps": 67, "percent_of_heat": 1.8}], "heat_capacity_weighted_anharmonic_linewidth_percent_of_frequency": 5.5, "cubic_forces_at_classical_thermal_displacements_percent_of_harmonic": 17, "four_phonon_percent_of_heat_carrying_phonons_scattering": 21, "tunnelling_percent_of_conductivity": 10}, "ground_state": {"method": "r²SCAN+rVV10", "program": "dft", "energy_above_hull_meV_per_atom": 0, "magnetic_order": "none"}, "notes_on_the_results": {"notes": ["The conductivity would be 29% higher without four-phonon scattering, and 2% lower in the relaxation-time approximation.", "Our own correction for the longest sound waves, which phono3py's mesh samples poorly, gives 12% of the conductivity.", "The grains' walls are taken to scatter every phonon. The conductivity in grains includes 0.19 W/(m K) of tunnelling, which was calculated again with the walls' scattering added to the modes' widths. The values by axis within one grain include tunnelling.", "Tunnelling isn't calculated again for the mean values without four-phonon scattering and with one isotope of each element, but is held at 0.19 W/(m K).", "By the fitted force constants, the lowest optical mode at Γ is 56 cm⁻¹, moving the atoms mostly perpendicular to c, with 46% of its kinetic energy on Ba and 44% on Sr; and the lowest mode of the waves that double the cell, at q = (1/2, 1/2, 0), is 18 cm⁻¹, moving the atoms mostly perpendicular to c, with 100% of its kinetic energy on Sr. Under 40 cm⁻¹ the fit can be off by tens of cm⁻¹, and can hide a weak instability. A mode can be low because its atoms are heavy, so these shares needn't show which atom is held most loosely.", "At 300 K its phonons are strongly damped. Heat then also shifts their frequencies, which is left out, and can change the value by a third or more.", "A separate calculation of its harmonic spectrum, by frozen waves, found no imaginary mode at its own wavevectors.", "The remaining notes are on the crystal's structure and ground state.", "At its size, the gap in r²SCAN+rVV10 is typically 20 to 40% too narrow, by our tests, and can be under half the real one."]}, "run_times": {"this_property": ["Drawing of randomly displaced supercells: 1 s on 4 vCPUs (AMD EPYC).", "r²SCAN+rVV10 single point, 62 runs: from 9 s (35 atoms, 2×2×2 k-mesh) to 34 s (35 atoms, 3×3×3 k-mesh) on 16 vCPUs (AMD EPYC), summing to 13 min.", "r²SCAN+rVV10 single point, 40 runs: from 16 s (21 atoms, 12 k-points) to 24 s (28 atoms, 2×2×2 k-mesh) on 4 vCPUs (AMD EPYC), summing to 14 min.", "r²SCAN DFPT permittivity and Born charges with their ground state (7 atoms, 147 k-points, 588-point k-mesh for the density and further k-points of its own for the field's response): 28 s on 16 vCPUs (AMD EPYC).", "phono3py and FourPhonon, phonon Boltzmann transport with three-phonon scattering and randomly sampled four-phonon processes, after a fit of force constants to given forces (7 atoms, 1,690 three-phonon q-points): 6.3 min on 16 vCPUs (Intel Xeon).", "Together these used 6.1 vCPU-hours."]}}